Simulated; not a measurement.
{"formula": "Ta2O5", "space_group": "P2/m", "property": "effective masses", "method": {"name": "r²SCAN without spin–orbit coupling or phonons, as the bare bands' conductivity masses, averaged over each edge's carriers at 300 K", "program": "The DFT code and BoltzTraP2 26.3.1", "known_error": "In our tests against HSE06 with spin–orbit coupling, r²SCAN's mean masses were 8% off for the electrons of 12 semiconductors and 13% off for the holes of nine, which were mostly too light."}, "notes": ["A carrier's mass is the harmonic mean over directions.", "The distance to the next band is the least at one k-point, among the states within 0.1 eV of the edge.", "A density-of-states mass gives the effective density of states at 300 K, and can lie under the conductivity mass where a band isn't parabolic.", "Values are capped at 50 mₑ. A heavier mass is only rough, and the interpolation's noise can make it far too light.", "Coordinates of k are in the reciprocal axes of the conventional cell.", "The remaining notes are on the crystal's structure and ground state.", "The gap in r²SCAN is typically 20 to 30% too narrow, by our tests."], "caution": "The crystal's structure or ground state is in some doubt; see the notes after the results.", "values": {"electron_mass_mₑ": 0.86, "electron_masses_by_direction_mₑ": {"along b": 0.33, "along a": 2.9, "normal to the ab plane": 12}, "electron_density_of_states_mass_mₑ": 1.0, "effective_density_of_conduction_states_at_300_K_per_cm3": 2.7e+19, "conduction_bottom_at": "zone-boundary point k = (0, 0, 0.5)", "distance_to_the_next_conduction_band_eV": 0.02, "hole_mass_mₑ": 2.5, "hole_masses_by_direction_mₑ": {"along b": 1.2, "along a": 2.7, "normal to the ab plane": "over 50"}, "hole_density_of_states_mass_mₑ": 1.8, "effective_density_of_valence_states_at_300_K_per_cm3": 6.3e+19, "valence_top_at": "zone-boundary point k = (0, 0.5, 0.5)", "distance_to_the_next_valence_band_eV": 0.03}, "structure": {"cell": {"a": 6.288, "b": 3.781, "c": 40.743, "beta": 91.92}, "sites": [["Ta", "2m", 0.2107, 0, 0.9311], ["Ta", "2m", 0.2222, 0, 0.6572], ["Ta", "2m", 0.2358, 0, 0.3836], ["Ta", "2m", 0.2406, 0, 0.8415], ["Ta", "2m", 0.2479, 0, 0.1102], ["Ta", "2m", 0.254, 0, 0.5678], ["Ta", "2m", 0.2677, 0, 0.2942], ["Ta", "2m", 0.2795, 0, 0.0208], ["Ta", "2m", 0.2872, 0, 0.7464], ["Ta", "2m", 0.3009, 0, 0.4727], ["Ta", "2m", 0.3146, 0, 0.1991], ["O", "1a", 0, 0, 0], ["O", "2m", 0.0034, 0, 0.2716], ["O", "2m", 0.0103, 0, 0.4547], ["O", "2m", 0.0244, 0, 0.1809], ["O", "2m", 0.0851, 0, 0.885], ["O", "2m", 0.0968, 0, 0.6112], ["O", "2m", 0.1104, 0, 0.3376], ["O", "2m", 0.1233, 0, 0.0642], ["O", "2m", 0.3578, 0, 0.796], ["O", "2m", 0.3716, 0, 0.5224], ["O", "2m", 0.3842, 0, 0.9747], ["O", "2m", 0.3853, 0, 0.2488], ["O", "2m", 0.39, 0, 0.7012], ["O", "2m", 0.4036, 0, 0.4276], ["O", "2m", 0.4175, 0, 0.154], ["O", "2m", 0.4808, 0, 0.9103], ["O", "2m", 0.4932, 0, 0.6368], ["O", "2n", 0.1845, 0.5, 0.9382], ["O", "2n", 0.1966, 0.5, 0.6641], ["O", "2n", 0.2103, 0.5, 0.3905], ["O", "2n", 0.2223, 0.5, 0.1171], ["O", "2n", 0.2565, 0.5, 0.7523], ["O", "2n", 0.2702, 0.5, 0.4787], ["O", "2n", 0.2762, 0.5, 0.849], ["O", "2n", 0.2834, 0.5, 0.2051], ["O", "2n", 0.2896, 0.5, 0.5753], ["O", "2n", 0.3033, 0.5, 0.3017], ["O", "2n", 0.3089, 0.5, 0.0279]], "relaxed_in": "r²SCAN", "starting_structure": "a calculated one from the Materials Project"}, "ground_state": {"method": "r²SCAN", "program": "dft", "energy_above_hull_meV_per_atom": 26, "magnetic_order": "none"}, "notes_on_the_results": {"notes": ["Holes, whose edge lies at the zone-boundary point k = (0, 0.5, 0.5): 1.19 mₑ along b, 2.69 along a and 330 normal to the ab plane, with a harmonic mean of 2.47. Their density-of-states mass, with all bands and valleys, is 1.85 mₑ. At the edge's own wavevector, the next band lies 0.04 eV lower. Among the states within 0.1 eV of the edge, that vertical distance falls to about 0.03 eV.", "The remaining notes are on the crystal's structure and ground state.", "The crystal's relaxation began in space group Pm with 77 atoms in the primitive cell, and ended within 0.03 Å of the higher symmetry of space group P2/m.", "The crystal lies 26 meV per atom above another structure of this formula, one built by analogy with a form of Nb₂O₅, in space group C2/c.", "Another structure of this formula, one from the Materials Project in space group C2/m, lies 12 meV per atom below the crystal."]}, "run_times": {"this_property": ["r²SCAN single point with band energies, 7 runs (77 atoms, 18 k-points): from 53 s (bands at 24 k-points) to 5.4 min (bands at 160 k-points) on 16 vCPUs (AMD EPYC), summing to 30 min.", "BoltzTraP2, band interpolation and Boltzmann transport (77 atoms, 22 bands, 337 irreducible k-points): 5 s on 4 vCPUs (AMD EPYC).", "Together these used 7.9 vCPU-hours."]}}